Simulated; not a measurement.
{"formula": "Bi6MoO12", "space_group": "R-3", "property": "Seebeck coefficient against doping and temperature", "of": {"carriers": "holes"}, "method": {"name": "Boltzmann equation at a constant relaxation time, on HSE06's bands with spin–orbit coupling, as our own script fitted them to its levels and r²SCAN's", "program": "The DFT code and BoltzTraP2 26.3.1", "known_error": "In our only tests with gaps over 1 eV in r²SCAN, on three oxides and TiCoSb, whose gaps reach 2.2 eV, it fell short of all 14 measured coefficients, typically by a third."}, "notes": ["BoltzTraP2 interpolated the bands from 115 k-points that symmetry leaves distinct, and misses further points near the edges by about 2 meV.", "Each mass is that of one parabolic band with as many holes and the same conductivity or Seebeck coefficient.", "The values without an axis are for grains of all orientations side by side.", "While one sign of carrier conducts, the coefficient depends on how the relaxation time changes with energy, and not on its length. The second set of values has scattering in proportion to the density of states, which in doped crystals missed measurements by more, nearly always falling short, and sometimes had the wrong sign.", "Doping only moves the Fermi level in the static crystal's bands, which is crude at 10²¹ per cm³. Phonon drag and polarons are left out, and whether the crystal can be so doped or so heated isn't calculated.", "The remaining notes are on the crystal's structure and ground state.", "With spin–orbit coupling a gap in r²SCAN is usually too narrow, so it needn't be nearer the real one than the gap without."], "values": {"net_doping_per_cm3": [1e+18, 1e+19, 1e+20, 1e+21], "seebeck_coefficient_microvolt_per_K": {"300 K": [542, 346, 174, 65], "600 K": [662, 464, 273, 110], "900 K": [718, 520, 324, 141]}, "seebeck_coefficient_with_scattering_by_density_of_states_microvolt_per_K": {"300 K": [464, 270, 104, 24], "600 K": [573, 376, 189, 47], "900 K": [637, 439, 245, 75]}, "seebeck_coefficient_by_axis_microvolt_per_K": {"a": {"300 K": [540, 345, 173, 62], "600 K": [658, 461, 270, 107], "900 K": [715, 517, 321, 138]}, "c": {"300 K": [551, 356, 186, 81], "600 K": [683, 485, 294, 128], "900 K": [737, 539, 343, 155]}}, "conductivity_over_relaxation_time_1e18_per_ohm_m_s": {"300 K": [0.024, 0.24, 2.3, 21], "600 K": [0.021, 0.21, 2.1, 18], "900 K": [0.018, 0.18, 1.7, 15]}, "conductivity_over_relaxation_time_by_axis_1e18_per_ohm_m_s": {"a": {"300 K": [0.032, 0.32, 3.0, 27], "600 K": [0.028, 0.28, 2.7, 23], "900 K": [0.023, 0.23, 2.3, 19]}, "c": {"300 K": [0.0078, 0.077, 0.77, 8.6], "600 K": [0.0079, 0.079, 0.79, 7.9], "900 K": [0.0073, 0.073, 0.72, 6.7]}}, "fermi_level_below_the_valence_band_top_eV": {"300 K": [-0.09, -0.03, 0.04, 0.19], "600 K": [-0.26, -0.14, -0.01, 0.17], "900 K": [-0.45, -0.27, -0.09, 0.13]}, "conductivity_mass_in_electron_masses": {"300 K": [1.2, 1.2, 1.2, 1.4], "600 K": [1.3, 1.3, 1.4, 1.6], "900 K": [1.6, 1.6, 1.6, 1.9]}, "seebeck_mass_in_electron_masses": {"300 K": [1.5, 1.5, 1.6, 2.2], "600 K": [1.8, 1.8, 1.9, 2.0], "900 K": [1.9, 1.9, 1.9, 1.9]}, "highest_power_factor_over_relaxation_time_1e10_W_per_m_K2_s": {"300 K": 9.6, "600 K": 24, "900 K": 31}, "doping_at_that_power_factor_per_cm3": {"300 K": 6e+20, "600 K": 6e+20, "900 K": 7e+20}, "seebeck_coefficient_at_that_power_factor_microvolt_per_K": {"300 K": 89, "600 K": 145, "900 K": 173}, "with_a_coefficient_of_at_least_100_microvolt_per_K": {"highest_power_factor_over_relaxation_time_1e10_W_per_m_K2_s": {"300 K": 9.5}, "doping_at_that_power_factor_per_cm3": {"300 K": 4e+20}, "seebeck_coefficient_at_that_power_factor_microvolt_per_K": {"300 K": 101}}, "gap_of_these_bands_eV": 2.44}, "structure": {"cell": {"a": 10.407, "c": 9.354}, "sites": [["Bi", "18f", 0.0472, 0.2387, 0.6599], ["Mo", "3a", 0, 0, 0], ["O", "18f", 0.0412, 0.1694, 0.8837], ["O", "18f", 0.0397, 0.2001, 0.3861]], "relaxed_in": "r²SCAN", "starting_structure": "a calculated one from the Alexandria database"}, "ground_state": {"method": "r²SCAN", "program": "dft", "energy_above_hull_meV_per_atom": 31, "magnetic_order": "none"}, "notes_on_the_results": {"notes": ["The bands are r²SCAN's, corrected by a fit to HSE06's own levels at 36 k-points. Near the edges the fit misses a point that is left out of it by about 4 meV, on average.", "The bands have a gap of 2.44 eV, against a gap of 1.82 eV in r²SCAN with spin–orbit coupling.", "Within 0.3 eV of their top, the valence bands have maxima at the zone-boundary point k = (0, 1, 0.5) (one valley) and at the zone-boundary point k = (0, 1, 0.5) (one valley, 0.09 eV lower). Here k is in the reciprocal axes of the conventional cell. Valleys with a barrier of under 15 meV between them count as one.", "The highest power factor is sought among the dopings of 10¹⁷ to 10²¹ per cm³ that give the coefficient the carriers' own sign, and leave the Fermi level within 0.5 eV of the gap. At 300 K its coefficient is under 100 μV/K in size, so the carriers' own conduction of heat would leave a poor thermoelectric.", "The remaining notes are on the crystal's structure and ground state.", "Without spin–orbit coupling, a wide gap in r²SCAN of an oxide of Bi is typically within about 10% of the measured edge of absorption."]}, "run_times": {"this_property": ["r²SCAN+SOC single point with band energies, 6 runs (19 atoms, 54 k-points): from 11 s (bands at 4 k-points) to 43 s (bands at 60 k-points) on 16 vCPUs (AMD EPYC), summing to 2.3 min.", "Gaussian-process model of a hybrid's correction to the bands, 3 runs: 1 to 2 s each on 4 vCPUs (AMD EPYC), summing to 5 s.", "HSE06+SOC single point with band energies, 5 runs (19 atoms, 3×3×3 k-mesh, bands at 6 k-points, light settings): 1.7 to 2.0 min each on 32 vCPUs (AMD EPYC), summing to 9.4 min.", "BoltzTraP2, band interpolation and Boltzmann transport (19 atoms, 9 bands, 115 irreducible k-points): 5 s on 4 vCPUs (AMD EPYC).", "BoltzTraP2, band interpolation and search for valleys (19 atoms, 9 bands, 115 irreducible k-points): 3 s on 4 vCPUs (AMD EPYC).", "Together these used 5.6 vCPU-hours."]}}